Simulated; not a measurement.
{"formula": "Mg2Si2As3P", "space_group": "C2", "property": "refractive index and optical absorption", "method": {"name": "r²SCAN by independent particles, moved to HSE06's gap, without excitons, local fields, phonons or spin–orbit coupling", "program": "dft", "known_error": "In our tests on 54 crystals with direct gaps over 1.2 eV, it missed the refractive index measured below the gap by 3% on average, while Abbe numbers were about a quarter too high, and absorption near the edge was often only half the measured."}, "notes": ["The onsets share the error of HSE06's gap. In our tests on 150 semiconductors to which it gave 1 to 4 eV, HSE06 missed the measured gap by 0.3 eV on average, and was up to about 1 eV too narrow in ionic ones.", "The remaining notes are on the crystal's structure and ground state.", "The gap in r²SCAN is typically 20 to 30% too narrow, by our tests."], "caution": "Some of these results are doubtful; see the notes after them.", "structure": {"cell": {"a": 12.021, "b": 5.885, "c": 5.848, "beta": 118.53}, "sites": [["Mg", "4c", 0.1212, 0, 0.8647], ["Si", "4c", 0.123, 0.4879, 0.3785], ["As", "2a", 0, 0.7033, 0], ["As", "4c", 0.2501, 0.741, 0.715], ["P", "2b", 0, 0.2852, 0.5]], "relaxed_in": "r²SCAN", "starting_structure": "a calculated one from the Open Quantum Materials Database"}, "values": {"refractive_index_at_long_wavelengths": 2.89, "electronic_permittivity": 8.37, "refractive_index_at_589_nm": 3.23, "refractive_index_at_589_nm_by_polarisation": {"along b": 3.2, "along c": 3.2, "perpendicular to the bc plane": 3.28}, "birefringence_at_long_wavelengths": 0.032, "birefringence_at_589_nm": 0.078, "abbe_number": null, "onset_of_direct_absorption_at_1_per_μm_eV": 2.67, "onset_above_band_gap_eV": 0.83, "onset_of_direct_absorption_at_10_per_μm_eV": 3.07, "direct_absorption_at_589_nm_per_μm": 0.013, "efficiency_of_an_ideal_solar_cell_0.5_μm_thick_by_direct_absorption_percent": 6.7}, "ground_state": {"method": "r²SCAN", "program": "dft", "energy_above_hull_meV_per_atom": 2, "magnetic_order": "none"}, "notes_on_the_results": {"notes": ["Every transition is moved up by 0.31 eV, which makes the least direct gap 1.83 eV, as in HSE06. That is also its band gap.", "The transition across r²SCAN's least direct gap, at Γ, is weak: its Kane energy 2|p|²/m is 0.01 eV, as a mean over polarisations. The first transition at that point whose mean Kane energy is 1 eV or more lies 0.97 eV higher.", "Direct absorption that is under 1 per μm, but can still matter in a thick piece, begins at the least direct gap of 1.83 eV.", "Some polarisation reaches 1 per μm at 2.60 eV, and at 2.82 eV all of them do, a spread of 0.23 eV.", "Up to 9 eV, the mean ε₂, smoothed, has a peak of 17 at 5.0 eV.", "Light of 589 nm lies above the direct gap, so the index there is the real part of a complex one, which we haven't tested and which can change fast with the wavelength. The mean index rises by 0.3594 from 656 to 486 nm, for an Abbe number of 6.2, which doesn't count, since the crystal absorbs at or near those wavelengths.", "Sunlight (AM1.5G) offers 18.7 mA/cm² above the band gap of 1.83 eV, of which a film 500 nm thick on a mirror, with no reflection at its front, absorbs 4.9. With only the radiative loss of a perfect absorber with that gap, a film's efficiency would be 6.7%."]}, "run_times": {"this_property": ["HSE06 single point with band energies (8 atoms, 60 k-points, bands at 4 k-points): 80 s on 16 vCPUs (AMD EPYC).", "r²SCAN single point with independent-particle optics, 2 runs (8 atoms, 96 k-points): 12 s (1 k-point for the optics, 15 empty bands) and 3.0 min (35 empty bands) on 4 vCPUs (AMD EPYC).", "Together these used 34 vCPU-minutes."]}}